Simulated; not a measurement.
{"formula": "SmNi4Sn2", "space_group": "I4/mcm", "property": "Mössbauer parameters", "of": {"nucleus": "119Sn"}, "method": {"name": "r²SCAN", "program": "our DFT code", "known_error": "In our tests its isomer shifts missed 27 measured ones by 0.12 mm/s on average, and its splittings were typically a quarter off, and too large for tin(II)."}, "notes": ["The parameters are for atoms at rest. Velocities are for the γ ray of 23.87 keV. The splitting has the sign of eQVzz, for the excited level's tabulated quadrupole moment Q of −132 mb (Stone, IAEA, INDC(NDS)-0833, 2021).", "The isomer shift is against CaSnO₃ or SnO₂, from the density at the nucleus by a straight line that is fitted to the measured shifts of 27 sites. How well it ranks similar crystals hasn't been tested. Any hyperfine field from the 4f moments of Sm is left out.", "Spin–orbit coupling is left out, which can move the gradients at and beside Sn. In our tests it moved some heavy elements' by next to nothing, and Bi's in Bi₂Se₃ by over half.", "The remaining notes are on the crystal's structure and ground state.", "Sm is calculated as trivalent, with its 4f electrons held in the core, so their moment and levels are left out. Its PAW file is pslibrary's, regenerated with an added f projector that was set by agreement with VASP.", "The ground state's values with spin–orbit coupling are our DFT code's without it, plus the changes that VASP finds in r²SCAN, since our DFT code can't add it with our PAW files that hold 4f electrons in the core."], "structure": {"cell": {"a": 7.597, "c": 7.874}, "sites": [["Sm", "4a", 0, 0, 0.25], ["Ni", "16l", 0.1371, 0.6371, 0.1643], ["Sn", "8h", 0.3392, 0.8392, 0]], "relaxed_in": "r²SCAN", "starting_structure": "a calculated one from the Open Quantum Materials Database"}, "values": {"sites": {"Sn": {"isomer_shift_mm_per_s": 1.43, "quadrupole_splitting_mm_per_s": -0.83, "Vzz_1e21_V_per_m2": 9.94, "asymmetry": 0.26, "Vzz_axis": "at right angles to c"}}}, "ground_state": {"method": "r²SCAN", "program": "our DFT code", "energy_above_hull_meV_per_atom": 0, "magnetic_order_without_4f_moments": "none"}, "notes_on_the_results": {"notes": ["By Löwdin's projections, Sn's valence shell holds 1.40 s and 3.16 p electrons, of which the p orbital along the axis of Vzz holds 1.02 electrons, and the two across it 1.07 each on average. These counts move charge from anions to cations, so they compare only between sites with like neighbours, and to about 0.03 electron. In our tests an imbalance of under 0.2 electron followed the gradient poorly. In a few test crystals an s electron was worth about +3.6 mm/s of shift, and a p electron −0.4."]}, "run_times": {"this_property": ["Our DFT code, r²SCAN single point with electric field gradients (14 atoms, 864 k-points): 18 s on 16 vCPUs (AMD EPYC).", "Our DFT code, r²SCAN single point with electric field gradients (14 atoms, 8×8×8 k-mesh): 40 s on 4 vCPUs (AMD EPYC).", "Our DFT code, r²SCAN single point (14 atoms, 8×8×8 k-mesh): 53 s on 4 vCPUs (AMD EPYC).", "Together these used 11 vCPU-minutes."]}}